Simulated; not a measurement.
{"formula": "CaZrN2", "space_group": "R-3m", "property": "phonon spectrum", "method": {"name": "harmonic phonons by finite displacements in r²SCAN", "program": "The DFT code for the forces and phonopy 4.13 for the interpolation, with our own scripts for the force constants and sums", "known_error": "In our tests of r²SCAN on insulators without moments, the highest optical frequency at Γ, without any longitudinal shift, was typically 1.3% from the measured one (91 crystals) and the entropy at 298 K 1.2% (62), with nine in ten within about 6 and 4%, but one soft polar mode was 30% too low."}, "notes": ["The force constants are from frozen waves at 8 distinct wavevectors, on a superlattice that is at least 13 Å across.", "The LO–TO splitting is from Born charges and ε∞ found by perturbation theory with r²SCAN.", "The sums over the modes are given whether or not the crystal survives to each temperature, and leave out anharmonicity and thermal expansion.", "An instability between the calculated wavevectors could be missed, as could a weak one to a uniform strain.", "The Debye temperature is that of a Debye spectrum with the same mean frequency, and can lie far from the usual one, which rests on the sound waves.", "The dispersion's lines are in the reciprocal axes of the conventional cell, and run from Γ up to the wave that doubles the primitive cell. A point with * is interpolated, which is least sure for the lowest branches, and can make a real mode imaginary. At ζ = 0 the longitudinal modes have their shift for that direction.", "Wavevectors q are in the reciprocal axes of the conventional cell."], "values": {"has_imaginary_modes": false, "highest_frequency_cm-1": 631, "optical_frequencies_at_gamma_cm-1": [133, 133, 241, 241, 286, 403, 438, 438, 615], "frequencies_at_zone_boundary_cm-1": {"q = (0, 0, 3/2)": [83, 83, 161, 161, 193, 245, 245, 307, 431, 431, 607, 631], "q = (0, 1/2, 1)": [102, 134, 212, 227, 283, 354, 356, 373, 418, 430, 508, 622], "q = (1/2, 0, 1/2)": [116, 161, 207, 250, 307, 315, 363, 413, 436, 446, 508, 602]}, "dispersion_cm-1": {"(ζ, 0, 0)": {"ζ = 0": [0, 0, 0, 133, 172, 241, 286, 403, 438, 438, 613, 615], "ζ = 3/8*": [110, 145, 202, 267, 279, 305, 343, 396, 422, 488, 495, 618], "ζ = 3/4": [109, 153, 176, 201, 250, 299, 306, 342, 431, 435, 570, 611], "ζ = 9/8*": [86, 124, 158, 170, 196, 265, 292, 349, 415, 425, 603, 618], "ζ = 3/2": [102, 134, 212, 227, 283, 354, 356, 373, 418, 430, 508, 622]}, "(ζ, ζ, 0)": {"ζ = 0": [0, 0, 0, 133, 172, 241, 286, 403, 438, 438, 613, 615], "ζ = 1/6*": [110, 150, 202, 230, 254, 301, 345, 359, 433, 473, 537, 618], "ζ = 1/4": [136, 205, 246, 258, 258, 302, 390, 404, 466, 468, 473, 604], "ζ = 1/3*": [145, 223, 238, 257, 294, 297, 409, 422, 425, 474, 498, 595], "ζ = 1/2": [102, 134, 212, 227, 283, 354, 356, 373, 418, 430, 508, 622]}, "(0, 0, ζ)": {"ζ = 0": [0, 0, 0, 133, 133, 241, 241, 377, 438, 438, 609, 615], "ζ = 3/8*": [36, 36, 65, 136, 136, 241, 241, 369, 437, 437, 609, 618], "ζ = 3/4*": [64, 64, 124, 145, 145, 242, 242, 347, 435, 435, 608, 624], "ζ = 9/8*": [79, 79, 156, 156, 172, 244, 244, 321, 433, 433, 607, 629], "ζ = 3/2": [83, 83, 161, 161, 193, 245, 245, 307, 431, 431, 607, 631]}}, "density_of_states": {"bin_width_cm-1": 40, "percent_of_modes": [0, 1, 4, 9, 7, 10, 7, 11, 7, 7, 13, 6, 4, 2, 3, 8]}, "mean_frequency_cm-1": 335, "mean_frequency_by_element_cm-1": {"Ca": 247, "Zr": 199, "N": 447}, "debye_temperature_of_the_mean_frequency_K": 643, "widest_gap_cm-1": 0, "zero_point_energy_meV_per_atom": 62.3, "vibrational_free_energy_meV_per_atom": {"50 K": 62, "100 K": 61, "200 K": 53, "298 K": 38, "600 K": -46, "1000 K": -215}, "vibrational_entropy_J_per_K_mol_atoms": {"50 K": 0.6, "100 K": 3.6, "200 K": 11.5, "298 K": 18.6, "600 K": 34.0, "1000 K": 46.2}, "isochoric_heat_capacity_J_per_K_mol_atoms": {"50 K": 1.9, "100 K": 7.3, "200 K": 15.7, "298 K": 19.8, "600 K": 23.4, "1000 K": 24.4}, "isochoric_specific_heat_at_298_K_J_per_g_K": 0.496, "mean_on_site_force_constant_N_per_m": {"Ca": 154, "Zr": 262, "N": 174}, "rms_displacement_along_one_axis_at_298_K_Å": {"Ca": 0.065, "Zr": 0.06, "N": 0.066}, "rms_displacement_along_one_axis_at_0_K_Å": {"Ca": 0.043, "Zr": 0.034, "N": 0.054}, "rms_displacement_by_axis_at_298_K_Å": {"Ca": {"c": 0.064, "perpendicular to c": 0.065}, "Zr": {"c": 0.06, "perpendicular to c": 0.06}, "N": {"c": 0.065, "perpendicular to c": 0.067}}}, "structure": {"cell": {"a": 3.31, "c": 16.788}, "sites": [["Ca", "3a", 0, 0, 0], ["Zr", "3b", 0, 0, 0.5], ["N", "6c", 0, 0, 0.2383]], "relaxed_in": "r²SCAN", "starting_structure": "a calculated one from the Materials Project"}, "ground_state": {"method": "r²SCAN", "program": "dft", "energy_above_hull_meV_per_atom": 0, "magnetic_order": "none"}, "notes_on_the_results": {"notes": ["The optical frequencies at Γ are without the shift of the longitudinal modes, which takes none above the highest.", "The zone's boundary is listed only where a wave doubles the cell. The softest mode there has 98% of its kinetic energy on Zr, and moves the atoms mostly perpendicular to c. Zr moves furthest.", "The spectrum has no gap wider than 6 cm⁻¹.", "The remaining notes are on the crystal's structure and ground state.", "At its size, the gap in r²SCAN is typically 20 to 40% too narrow, by our tests, and can be under half the real one."]}, "run_times": {"this_property": ["r²SCAN single point (4 atoms, 1,600 k-points): 11 s on 4 vCPUs (AMD EPYC).", "r²SCAN single point, 33 runs: from 11 s (4 atoms, 1,600 k-points) to 40 s (16 atoms, 400 k-points) on 16 vCPUs (AMD EPYC), summing to 13 min.", "r²SCAN DFPT permittivity and Born charges with their ground state (4 atoms, 500 k-points, further k-points of its own for the field's response): 41 s on 4 vCPUs (AMD EPYC).", "phonopy, phonon spectrum and thermal properties from given force constants (4 atoms): 3 s on 4 vCPUs (AMD EPYC).", "phonopy, phonon density of states from given force constants (4 atoms): 2 s on 4 vCPUs (AMD EPYC).", "phonopy, phonon dispersion from given force constants (4 atoms): 2 s on 4 vCPUs (AMD EPYC).", "Together these used 3.4 vCPU-hours."]}}